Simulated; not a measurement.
{"formula": "Tl2GeIBrCl2", "space_group": "I4mm", "property": "spin–orbit splittings at the band edges", "method": {"name": "r²SCAN with spin–orbit coupling", "program": "dft", "known_error": "In our tests on 11 semiconductors with no atom heavier than tellurium, r²SCAN's split-off energies were typically 5% under the measured ones (in Carrier and Wei, arXiv:cond-mat/0403409), while its gaps are usually too narrow, and its spin splittings have had only one test against measurement (Sakano et al., arXiv:1205.3005)."}, "notes": ["The bands, and so the gap, were made self-consistent with spin–orbit coupling, with no atom moved.", "Coordinates of k are in the reciprocal axes of the conventional cell.", "The remaining notes are on the crystal's structure and ground state.", "Without spin–orbit coupling, the gap in r²SCAN+rVV10 of a halide of Tl or Pb is typically about 10% too narrow."], "structure": {"cell": {"a": 5.133, "c": 17.015}, "sites": [["Tl", "2a", 0, 0, 0], ["Tl", "2a", 0, 0, 0.2701], ["Ge", "2a", 0, 0, 0.6232], ["I", "2a", 0, 0, 0.804], ["Br", "2a", 0, 0, 0.4641], ["Cl", "4b", 0, 0.5, 0.1274]], "relaxed_in": "r²SCAN+rVV10", "starting_structure": "a calculated one from the Open Quantum Materials Database"}, "values": {"r²SCAN_gap_without_the_coupling_eV": 1.53, "r²SCAN_gap_with_the_coupling_eV": 1.47, "valence_top_at": "zone-boundary point k = (0.5, 0.5, 0)", "conduction_bottom_at": "zone-boundary point k = (0.5, 0.5, 0)", "valence_spin_splitting_meV": 0, "valence_spin_splitting_coefficient_α_eV_Å": "under 0.05", "conduction_spin_splitting_meV": 0, "conduction_spin_splitting_coefficient_α_eV_Å": "under 0.05"}, "ground_state": {"method": "r²SCAN+rVV10", "program": "dft", "energy_above_hull_meV_per_atom": 30, "magnetic_order": "none"}, "notes_on_the_results": {"notes": ["Without the coupling, neither edge is a threefold level that lies clear of the other bands, so no split-off energy is given.", "Spins at the valence edge: the band's two branches lie within 1 meV of each other. Near the zone-boundary point k = (0.5, 0.5, 0) they have no splitting that is linear in k, or one with a coefficient under 0.05 eV Å. The fit gives about 0.032, which is too small to be resolved here.", "Spins at the conduction edge: the band's two branches lie within 1 meV of each other. Near the zone-boundary point k = (0.5, 0.5, 0) they have no splitting that is linear in k, or one with a coefficient under 0.05 eV Å. The fit gives about 0.008, which is too small to be resolved here."]}, "run_times": {"this_property": ["r²SCAN single point, 2 runs (7 atoms): 13 s (75 k-points) and 16 s (200 k-points) on 4 vCPUs (Intel Xeon).", "r²SCAN single point with band energies, 4 runs (7 atoms, 75 k-points): from 11 s (bands at 5 k-points) to 18 s (bands at 50 k-points) on 4 vCPUs (Intel Xeon), summing to 60 s.", "r²SCAN+SOC single point with band energies (7 atoms, 75 k-points, with a search for the band edges over many further k-points): 50 s on 16 vCPUs (Intel Xeon).", "Together these used 19 vCPU-minutes."]}}